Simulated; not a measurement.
{"formula": "Na(H2SeO3)(HSeO3)", "space_group": "Pc", "property": "band gap", "method": {"name": "HSE06, without phonons or spin–orbit coupling, but for the values that name the coupling", "program": "dft", "known_error": "In our tests on crystals other than halides to which it gave 4 to 6 eV, HSE06 missed 14 measured band gaps by 0.4 eV on average, nearly always too narrow, and 28 edges of absorption by as much, either way."}, "notes": ["HSE06's band edges were sought on its k-mesh, at points where the ground state's bands lie at or near their edges, and where its own levels pointed to a narrower gap. So a place that symmetry doesn't fix is usually taken from those bands, and is only rough.", "Coordinates of k are in the reciprocal axes of the conventional cell."], "caution": "The crystal's structure or ground state is in some doubt; see the notes after the results.", "structure": {"cell": {"a": 5.544, "b": 7.912, "c": 14.648, "beta": 110.62}, "sites": [["Na", "2a", 0, 0.06, 0], ["Na", "2a", 0.0547, 0.373, 0.4868], ["H", "2a", 0.0317, 0.399, 0.1222], ["H", "2a", 0.0447, 0.1746, 0.642], ["H", "2a", 0.4795, 0.0283, 0.4527], ["H", "2a", 0.5324, 0.4357, 0.4407], ["H", "2a", 0.8729, 0.0212, 0.7638], ["H", "2a", 0.9626, 0.323, 0.2893], ["Se", "2a", 0.3403, 0.1925, 0.8403], ["Se", "2a", 0.3632, 0.3165, 0.2855], ["Se", "2a", 0.6057, 0.3345, 0.0887], ["Se", "2a", 0.6316, 0.1811, 0.6388], ["O", "2a", 0.0712, 0.1382, 0.8599], ["O", "2a", 0.1279, 0.289, 0.3428], ["O", "2a", 0.2327, 0.4817, 0.2175], ["O", "2a", 0.2954, 0.1242, 0.728], ["O", "2a", 0.3888, 0.1133, 0.544], ["O", "2a", 0.4627, 0.4896, 0.53], ["O", "2a", 0.5583, 0.0259, 0.9089], ["O", "2a", 0.6056, 0.3964, 0.3894], ["O", "2a", 0.7118, 0.389, 0.2051], ["O", "2a", 0.7484, 0.012, 0.1983], ["O", "2a", 0.8789, 0.1916, 0.5839], ["O", "2a", 0.9058, 0.3395, 0.0632]], "relaxed_in": "r²SCAN", "starting_structure": "a calculated one from the Materials Cloud three-dimensional crystals database, as copied in the data set Massive Atomic Diversity"}, "values": {"band_gap_eV": 5.31, "gap_type": "indirect", "valence_top_at": "Γ", "conduction_bottom_at": "near k = (0.5, 0.21, 0)", "least_direct_gap_eV": 5.37, "least_direct_gap_at": "near k = (0.5, 0.09, 0)", "band_gap_with_spin_orbit_eV": 5.3}, "measured": ["Measured on NaH3(SeO3)2 (α, P21/c): optical gap 4.95 eV (single crystal, 293 K, optical absorption edge).", "Measured on NaH3(SeO3)2 (P21/c): optical gap 4.9 eV (single crystal, 298 K, approximate value, optical absorption edge)."], "ground_state": {"method": "r²SCAN", "program": "dft", "energy_above_hull_meV_per_atom": 51, "band_gap_eV": 4.29, "magnetic_order": "none"}, "notes_on_the_results": {"notes": ["The gap with spin–orbit coupling is HSE06's, less the 0.01 eV that the coupling takes from the gap in r²SCAN on this structure.", "The remaining notes are on the crystal's structure and ground state.", "The crystal lies 51 meV per atom above another structure of this formula, one from the Materials Project in space group Pc too but with its atoms arranged differently.", "Another structure of this formula, one from the Materials Project in space group P2_1/c, lies 23 meV per atom below the crystal."]}, "run_times": {"this_property": ["HSE06 single point with band energies (48 atoms, 18 k-points, bands at 8 k-points): 75 s on 32 vCPUs (Intel Xeon).", "r²SCAN+SOC single point with band energies (48 atoms, 16 k-points, with a search for the band edges over many further k-points): 8.1 min on 16 vCPUs (Intel Xeon).", "Together these used 2.8 vCPU-hours.", "Of these, the runs added for a study of the band edges with spin–orbit coupling (methods run: r²SCAN+SOC) used 2.2 vCPU-hours.", "A calculation may also rest on runs that weren't added for it."]}}